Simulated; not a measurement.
{"formula": "Sr2CaWO6", "space_group": "I4/m", "property": "point defect", "of": {"defect": "N on O's site", "site_is_one_of": [["O", "4e", 0, 0, 0.2694], ["O", "8h", 0.2091, 0.3366, 0]]}, "method": {"name": "r²SCAN supercell at one k-point, searched from several starting structures in PBEsol, corrected for its size, and set against HSE06's band edges", "program": "VASP 6.6.1, with our DFT code for the band edges and the permittivity, and pydefect 0.10.1 for the correction", "known_error": "Twenty-four acceptors' levels were 0.26 eV from measured ones on average, and mostly too deep; formation energies were 0.5 eV off for Schottky and Frenkel pairs, nearly all in halides, and a like calculation of neutral oxygen vacancies was 0.8 eV off."}, "notes": ["Charges from +1 to −1 were calculated, in a supercell of 60 atoms whose images lie 10.0 Å apart. There, at one mean-value k-point, away from Γ, VASP relaxed six defect structures with PBEsol, and then, with r²SCAN, the best at each charge that the defect held. A relaxation stops, often at its first step in the second functional, once it is predicted to gain under 4 meV more in the first or 8 meV in the second, and that gain is counted. One that runs out of steps may have up to 50 meV left. The size correction (after Kumagai and Oba) uses a static permittivity of 18 to 32 by axis.", "The band edges are HSE06's, by our DFT code, 4.5 eV apart. Aligned by the mean electrostatic potential, HSE06's valence-band top lies 0.73 eV below r²SCAN's, and its conduction-band bottom 0.40 eV above r²SCAN's, whose gap is 3.40 eV with the supercell's settings. These values leave out spin–orbit coupling, which narrows the ground state's gap by 0.03 eV. Unless it is said below, a deep level stays put while those edges move, so its depth changes by that edge's shift.", "The remaining notes are on the crystal's structure and ground state.", "A real form can lie above another if it is made at high pressure or temperature. DFT can also misrank two forms, as r²SCAN puts rutile above anatase, and hcp Co above bcc.", "In a wide-gap oxide of Ti, V, Nb, Ta, Mo or W, the gap in r²SCAN is typically 0 to 15% below the measured edge of absorption, by our tests."], "caution": "Some of these results are doubtful; see the notes after them.", "structure": {"cell": {"a": 5.754, "c": 8.355}, "sites": [["Sr", "4d", 0, 0.5, 0.25], ["Ca", "2a", 0, 0, 0], ["W", "2b", 0, 0, 0.5], ["O", "4e", 0, 0, 0.2694], ["O", "8h", 0.2091, 0.3366, 0]], "relaxed_in": "r²SCAN", "starting_structure": "a calculated one from the Materials Project"}, "values": {"stable_charges": null, "transition_levels": null, "formation_energy_with_fermi_level_at_valence_band_top_eV": null, "formation_energy_with_fermi_level_in_mid_gap_eV": null}, "ground_state": {"method": "r²SCAN", "program": "our DFT code", "energy_above_hull_meV_per_atom": 17, "magnetic_order": "none"}, "notes_on_the_results": {"notes": ["The defect's levels aren't settled, since at a charge of +1 and −1 the whole cell rearranged. Started from the same rearrangement, the perfect supercell falls by 0.44 eV in PBEsol, so at the search's rough settings the crystal itself isn't stable.", "These further numbers aren't settled. States at a charge of +1 and −1 aren't counted, since the whole cell rearranged. If they are counted, then by r²SCAN's own states, at +1 and −1, (+1/−1) lies 1.95 eV above the valence-band top. A rearranged cell's energy may include the 0.44 eV that the perfect supercell gains too. The formation energy in mid-gap is then 1.43 eV, under the conditions of growth that favour the defect most.", "The remaining notes are on the crystal's structure and ground state.", "The crystal lies 17 meV per atom above another structure of this formula, a measured one (COD 2104688) in space group P2_1/c."]}, "run_times": {"this_property": ["Our DFT code, HSE06 single point with band energies (10 atoms, 4×4×4 k-mesh, bands at 3 k-points): 25 s on 16 vCPUs (AMD EPYC).", "Our DFT code, r²SCAN single point with band energies (10 atoms, 5×5×5 k-mesh, bands at 4 k-points): 8 s on 4 vCPUs (AMD EPYC).", "Our DFT code, r²SCAN DFPT Γ-point phonons, permittivity and Born charges with their ground state (10 atoms, 4×4×4 k-mesh, further k-points of its own for the field's response): 13 s on 16 vCPUs (AMD EPYC).", "pydefect, finite-size charge corrections, 8 runs: 2 to 3 s each on 4 vCPUs (Intel Xeon), summing to 19 s.", "Its runs, timed or not, include those on the perfect crystal, and any on an element, but not those behind its hull of competing phases."]}}